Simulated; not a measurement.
{"film": "amorphous In–Zn oxide (In:Zn = 1:3)", "defect": "an oxygen vacancy", "method": "Plane-wave PAW DFT in VASP 6.6.1, with the potentials In_d, Ga_d_GW, Zn, O and H, at 450 eV, in a periodic amorphous cell of about 72 metal atoms, made self-consistent at the one k-point (¼, ¼, ¼). Each run begins with a rough one in PBEsol, which in a charged cell gives a BRMIX warning, as it starts from neutral atoms. Every run is a single point at a structure that r²SCAN relaxed in our DFT code, in a cell that a learned potential had quenched. A defect's structure is a minimum from a search about one site. It needn't be the lowest there, nor its charge the stable one. The cell has one defect for about 100 O, and a uniform background cancels any charge. Its O are matched to the perfect film's by the least movement, which also names any vacant site, and a distance from the defect is from the nearest of that site and its H. The O K edge is the absorption of X-rays by one O's 1s electron, in the dipole approximation, as the mean of three polarisations. The cell is made self-consistent, without spin, with a whole 1s electron or half of one taken from that O and from the cell, in the meta-GGA r²SCAN or LAK. With that density held, the empty levels are found at four special k-points. A line's energy is its level, plus the cost in total energy of the whole hole in the same functional, plus one constant for each method, which puts crystalline ZnO's highest peak at 537.6 eV, the median of seven published spectra, which span 1.1 eV. Lines are Gaussians, 1 eV wide at half height, and there are no vibrations or excitations of a second electron. Everything is for 528 to 548 eV. The edge is where the cross-section first reaches 0.25 Mb, the mean energy is weighted by it, and a peak is a maximum that stands out by 3% of the highest. An initial-state shift is the depth of r²SCAN's 1s level with no hole, less the mean in the perfect cell. For that, the levels of the half of the atoms that lie furthest from the defect are aligned with the perfect cell's. The O is the hydroxyl's, or at a vacancy the one within 4 Å whose level the vacancy changes most, up or down. It's compared with the O at the same site of the perfect film. A film's spectrum would be the mean over all its O. The initial-state shifts aren't corrected for the charged defect's periodic images or background. In, Ga and Zn count as bonded to O within 2.65, 2.35 and 2.5 Å, and to H within 2.45, 2.2 and 2.25, and H to O within 1.3.", "film's_making": "The film is modelled by 7 cubic, periodic and stoichiometric cells of 153 atoms, with no surface and no hydrogen of their own. A learned potential cooled each from a melt, at 30 K/ps from 1,900 to 700 K, at no pressure. Most compositions were cooled more slowly, but those like this one then tend to crystallise. 3 more of this film's cells were dropped for beginning to crystallise. r²SCAN relaxed the cells to zero pressure, though a cube keeps a shear stress of about 1 GPa, and aged them: it put a vacancy (neutral, and +2) or a proton at each O, or a hydride beside each metal atom, relaxed, undid that and relaxed again, and kept any form that was over 0.04 eV lower with no O–O or metal–metal bond. A wider search can still find lower ones. A sputtered or ALD film isn't made so, and its structure may differ.", "known_errors": "At three sites in r²SCAN with a whole hole, a 3×3×3 mesh in place of the four k-points changed the cross-section by 1% on average, and moved the edge and peaks by at most 0.1 eV, though a faint peak can come or go. No larger cell was tried, and no second code has repeated a spectrum.", "lab_check": "Six measured peaks of crystalline β-Ga₂O₃, In₂O₃ and Mg(OH)₂ were compared with our nearest ones. On the scale that we had fixed beforehand, from the highest peaks of ZnO and MgO, r²SCAN's with a whole hole were 1.0 eV off on average, or 30% of the peaks' spacing, which misses our bar of 15%. That matched different peaks of MgO, so after seeing the spectra we set the scale here on ZnO alone. On it the miss is 0.5 eV (15%) with a whole hole in either functional, which is no fresh test. Half a hole does as well on the oxides, but gives no separate first peak in the hydroxide. The heights weren't checked, and we found no measured spectrum of a film like these or of a defect.", "series": "O K edges: oxygen vacancies in amorphous In–Zn oxide (In:Zn = 1:3)", "cell": {"name": "cell 7, site 93", "atoms_with_no_defect": "In18 Zn54 O81", "side_Å": 12.42, "film's_density_g/cm³": 6.03}, "charge": "+2", "metals_about_the_vacant_site_in_the_perfect_film": "In2Zn2", "atoms_within_4_Å_of_the_defect_or_described_below,_by_their_numbers_in_this_cell,_xyz_in_Å": "the vacant site: 0.00 0.00 0.00; O 97: -1.35 0.14 -1.71; In 17: -1.34 1.86 -0.56; In 12: 2.26 -0.44 -0.85; Zn 20: -1.30 -1.10 1.79; O 143: -2.08 0.71 1.36; O 134: 2.50 0.59 0.87; O 108: 0.54 -1.49 2.36; Zn 19: 1.42 2.08 1.38; Zn 67: -1.87 -1.66 -1.42; O 90: 1.64 0.26 -2.64; O 92: -1.97 -2.46 0.40; O 133: 0.19 3.16 0.22; O 123: 2.21 -2.44 -0.28; O 127: -0.25 -2.99 -1.76; In 11: -0.37 0.79 -3.45; O 131: 0.32 1.92 3.01; Zn 38: 0.79 0.10 3.59; O 140: -0.58 2.89 -2.35; Zn 58: -1.60 2.00 2.84", "O": "atom 143", "is": "the most changed O within 4 Å", "neighbours_(and_how_many_O_each_metal_has)": "Zn at 2.01 Å (4 O), Zn at 2.02 Å (4 O), In at 2.17 Å (5 O), In at 2.36 Å (5 O)", "from_the_defect_Å": 2.58, "in_the_perfect_film": "Zn at 1.96 Å (4 O), Zn at 2.00 Å (5 O), In at 2.10 Å (5 O), In at 2.47 Å (6 O)", "moved_from_there_Å": 0.19, "initial-state_shift_in_r²SCAN_eV": 0.74, "of_which_the_change_from_the_perfect_film_eV": 0.51, "absorption_in_the_perfect_film": {"cross-section_in_Mb_at_every_0.5_eV_from_528_eV": {"r²SCAN, whole hole": "0.00 0.00 0.00 0.00 0.00 0.01 0.06 0.16 0.32 0.57 0.80 1.00 1.11 1.04 0.92 0.87 0.85 0.82 0.83 0.81 0.67 0.55 0.44 0.35 0.29 0.27 0.30 0.35 0.38 0.37 0.37 0.41 0.42 0.35 0.30 0.31 0.34 0.37 0.41 0.44 0.44", "r²SCAN, half a hole": "0.00 0.00 0.00 0.00 0.01 0.05 0.12 0.21 0.36 0.55 0.77 1.03 1.11 1.02 0.97 1.03 1.08 1.09 1.12 1.04 0.92 0.76 0.58 0.43 0.36 0.36 0.40 0.44 0.43 0.42 0.47 0.51 0.45 0.37 0.35 0.36 0.38 0.42 0.45 0.45 0.49", "LAK, whole hole": "0.00 0.00 0.00 0.00 0.00 0.02 0.07 0.17 0.34 0.57 0.81 1.01 1.11 1.03 0.91 0.85 0.79 0.74 0.79 0.78 0.65 0.53 0.42 0.33 0.27 0.26 0.29 0.34 0.37 0.36 0.35 0.40 0.41 0.34 0.30 0.30 0.33 0.36 0.41 0.44 0.43"}, "peaks_in_eV_(and_Mb)": {"r²SCAN, whole hole": "534.0 (1.11), 543.8 (0.43)", "r²SCAN, half a hole": "533.9 (1.11), 536.9 (1.12), 543.4 (0.51)", "LAK, whole hole": "534.0 (1.11), 537.2 (0.80), 543.8 (0.41)"}, "edge_eV": {"r²SCAN, whole hole": 531.81, "r²SCAN, half a hole": 531.66, "LAK, whole hole": 531.76}, "mean_energy_eV": {"r²SCAN, whole hole": 538.27, "r²SCAN, half a hole": 538.35, "LAK, whole hole": 538.24}}, "absorption_with_the_defect": {"cross-section_in_Mb_at_every_0.5_eV_from_528_eV": {"r²SCAN, whole hole": "0.00 0.00 0.00 0.00 0.00 0.01 0.05 0.23 0.52 0.77 0.91 0.96 1.08 1.11 0.99 0.79 0.65 0.71 0.82 0.85 0.70 0.55 0.44 0.37 0.32 0.26 0.25 0.28 0.33 0.36 0.34 0.35 0.39 0.39 0.35 0.33 0.35 0.37 0.37 0.37 0.37", "r²SCAN, half a hole": "0.00 0.00 0.00 0.00 0.01 0.04 0.15 0.30 0.50 0.75 0.91 1.06 1.15 1.15 1.09 0.94 0.88 0.99 1.13 1.08 0.90 0.72 0.58 0.48 0.39 0.33 0.34 0.38 0.41 0.41 0.41 0.44 0.45 0.41 0.37 0.39 0.41 0.40 0.39 0.39 0.41", "LAK, whole hole": "0.00 0.00 0.00 0.00 0.00 0.01 0.07 0.27 0.55 0.78 0.89 0.97 1.09 1.09 0.94 0.72 0.61 0.67 0.77 0.81 0.68 0.53 0.43 0.36 0.30 0.25 0.24 0.27 0.32 0.34 0.34 0.35 0.38 0.38 0.34 0.32 0.34 0.36 0.37 0.36 0.37"}, "peaks_in_eV_(and_Mb)": {"r²SCAN, whole hole": "534.3 (1.12), 537.3 (0.86), 544.2 (0.40)", "r²SCAN, half a hole": "534.2 (1.15), 537.1 (1.14), 543.8 (0.45)", "LAK, whole hole": "534.2 (1.11), 537.4 (0.82), 544.2 (0.38)"}, "edge_eV": {"r²SCAN, whole hole": 531.53, "r²SCAN, half a hole": 531.33, "LAK, whole hole": 531.46}, "mean_energy_eV": {"r²SCAN, whole hole": 538.03, "r²SCAN, half a hole": 538.07, "LAK, whole hole": 537.98}}, "change_from_the_perfect_film_eV": {"edge": {"r²SCAN, whole hole": -0.27, "r²SCAN, half a hole": -0.32, "LAK, whole hole": -0.31}, "mean energy": {"r²SCAN, whole hole": -0.24, "r²SCAN, half a hole": -0.28, "LAK, whole hole": -0.26}}, "run_times": ["r²SCAN ground state, with core levels and field gradients, in VASP, 2 runs (152 to 153 atoms): 355 to 518 s each on 16 vCPUs (AMD EPYC, Intel Xeon).", "r²SCAN single point with a core hole, and its absorption at that density, in VASP, 2 runs (152 to 153 atoms): 1,473 to 2,064 s each on 16 vCPUs (AMD EPYC).", "r²SCAN single point with half a core hole, and its absorption at that density, in VASP, 2 runs (152 to 153 atoms): 1,036 to 1,443 s each on 16 vCPUs (Intel Xeon).", "LAK single point with a core hole, and its absorption at that density, in VASP, 2 runs (152 to 153 atoms): 1,466 to 1,851 s each on 16 vCPUs (AMD EPYC, Intel Xeon).", "LAK ground state, with core levels and field gradients, in VASP, 2 runs (152 to 153 atoms): 480 to 705 s each on 16 vCPUs (AMD EPYC, Intel Xeon)."]}